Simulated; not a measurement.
{"formula": "AgGaGeO4", "space_group": "I-4", "property": "surface energy and band edges", "of": {"face": "(1 1 0)", "terminations": ["O, with AgGa at 0.39 Å beneath it as cut", "O, with Ge at 0.32 Å beneath it as cut"]}, "method": {"name": "r²SCAN on a slab, with HSE06 for the band edges that are marked so", "program": "dft", "known_error": "In our tests on ten faces, ionisation energies were on average 0.4 eV off in HSE06 and 0.8 in r²SCAN, and up to 1.1 and 1.7 too low (MgO), and seven faces' affinities 0.3 and 0.4 eV off on average, and up to 0.9 and 1.2; the surface energy is untested."}, "notes": ["The cut parts groups that share a corner in the crystal, and leaves the bridging O on only one of them. Such a face may bond again in a way that wasn't found, and lie much lower.", "The band edges are the crystal's own, and leave out the face's states in the gap, which either side may hold.", "The cut breaks 3.5 Ag–O (2.39 Å), 3.5 Ga–O (1.84 Å) and 3.5 Ge–O (1.75 Å) bonds per nm², for the two new faces together.", "The slab's two sides differ, so its energy and stress are their means, and any pair of numbers is in the order of the terminations.", "The slab is bare and stoichiometric. A learned potential (PET-OMat) chose its cut and starting positions, from which r²SCAN relaxed it, with its middle held. A reconstruction may have been missed.", "The remaining notes are on the crystal's structure and ground state.", "r²SCAN puts Cu's and Ag's filled d levels too high, so such a compound's gap is typically 0.8 to 1.5 eV too narrow, and can close."], "caution": "Some of these results are doubtful; see the notes after them.", "structure": {"cell": {"a": 5.148, "c": 7.786}, "sites": [["Ag", "2a", 0, 0, 0], ["Ga", "2b", 0, 0, 0.5], ["Ge", "2c", 0, 0.5, 0.25], ["O", "8g", 0.1525, 0.2603, 0.3738]], "relaxed_in": "r²SCAN", "starting_structure": "a calculated one from the Alexandria database", "slab": {"atoms": 42, "thickness_A": 21.8, "surface_cell": {"a": 5.33, "b": 5.33, "gamma": 93.8}}}, "values": {"mean_surface_energy_J_per_m2": 1.37, "ionisation_energy_eV": [7.04, 7.41], "electron_affinity_eV": [5.42, 5.78], "ionisation_energy_hse06_eV": [8.02, 8.33], "electron_affinity_hse06_eV": [5.1, 5.41], "filled_surface_states_above_valence_top_eV": 0.5, "mean_tensile_surface_stress_averaged_over_directions_N_per_m": 0.1, "outer_atoms_move_out_from_slab_middle_A": [{"O": 0.27}, {"O": 0.05}]}, "ground_state": {"method": "r²SCAN", "program": "dft", "energy_above_hull_meV_per_atom": 67, "magnetic_order": "none"}, "notes_on_the_results": {"notes": ["Another cut of this face, which the learned potential puts about as low or lower, wasn't calculated to the end or failed a check."]}, "run_times": {"this_property": ["The learned potential PET-OMat, first guess at the structure, which DFT may not use (7 atoms): 13 s on 4 vCPUs (Intel Xeon).", "The learned potential PET-OMat, screening and relaxations of candidate slabs, 4 runs (at most 128 atoms): from 76 s (1 face) to 10 min (14 faces) on 16 vCPUs, summing to 16 min.", "r²SCAN relaxation in a fixed cell, 7 runs (cell with vacuum): from 18 s (28 atoms, 12 k-points, 6 steps) to 1.8 min (56 atoms, 9 k-points, 8 steps) on 16 vCPUs, summing to 5.2 min.", "r²SCAN single point, 9 runs: from 8 s (7 atoms, 112 k-points) to 36 s (28 atoms, 6 k-points, cell with vacuum) on 4 vCPUs, summing to 3.0 min.", "r²SCAN single point, 11 runs: from 15 s (28 atoms, 16 k-points, cell with vacuum) to 1.9 min (42 atoms, 121 k-points, cell with vacuum) on 16 vCPUs, summing to 5.4 min.", "r²SCAN single point with band energies, 3 runs (42 atoms, cell with vacuum): from 38 s (12 k-points, bands at 22 k-points) to 43 s (12 k-points, bands at 29 k-points) on 16 vCPUs (AMD EPYC), summing to 2.0 min.", "r²SCAN single point with band energies, 2 runs (7 atoms, bands at 1 k-point): 5 s (4×4×4 k-mesh) and 6 s (5×5×5 k-mesh) on 4 vCPUs (Intel Xeon).", "HSE06 single point with band energies (7 atoms, 5×5×5 k-mesh, bands at 2 k-points): 15 s on 16 vCPUs (AMD EPYC).", "HSE06 single point, 3 runs (28 atoms, cell with vacuum): from 35 s to 46 s (both of those: 6 k-points) on 16 vCPUs (AMD EPYC), summing to 2.0 min.", "Together these used 8.4 vCPU-hours.", "These runs were for 5 cuts of its faces together."]}}